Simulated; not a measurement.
{"formula": "Sc2Hf3TaN6", "space_group": "C2/m", "property": "electric field gradients and quadrupole couplings", "method": {"name": "r²SCAN", "program": "dft", "known_error": "In our tests on 74 crystals, 83 quadrupole couplings of various elements lay typically 10% from the measured ones, and within 25% four times in five, though small ones can be far off."}, "notes": ["The gradients are for atoms at rest. Vzz is the tensor's principal value of largest size. A coupling is the size of eQVzz/h, for the isotope's tabulated quadrupole moment Q (Stone, IAEA, INDC(NDS)-0833, 2021). A site's number counts its element's sites in the structure's order.", "Spin–orbit coupling is left out, which can move the gradients at and beside Hf and Ta. In our tests it moved some heavy elements' by next to nothing, and Bi's in Bi₂Se₃ by over half."], "values": {"sites": {"Sc": {"Vzz_1e21_V_per_m2": -0.31, "asymmetry": 0.19, "Vzz_axis": "towards a neighbouring N", "isotope": "45Sc", "quadrupole_coupling_size_MHz": 1.62, "highest_NQR_line_MHz": 0.346}, "Hf1": {"Vzz_1e21_V_per_m2": -2.05, "asymmetry": 0.52, "isotope": "177Hf", "quadrupole_coupling_size_MHz": 167, "highest_NQR_line_MHz": 34.8}, "Hf2": {"Vzz_1e21_V_per_m2": -1.5, "asymmetry": 0.21, "isotope": "177Hf", "quadrupole_coupling_size_MHz": 123, "highest_NQR_line_MHz": 26.2}, "Ta": {"Vzz_1e21_V_per_m2": 2.75, "asymmetry": 0.47, "isotope": "181Ta", "quadrupole_coupling_size_MHz": 211, "highest_NQR_line_MHz": 44.2}, "N1": {"Vzz_1e21_V_per_m2": 0.93, "asymmetry": 0.13, "isotope": "14N", "quadrupole_coupling_size_MHz": 0.458, "highest_NQR_line_MHz": 0.358}, "N2": {"Vzz_1e21_V_per_m2": 0.86, "asymmetry": 0.08, "isotope": "14N", "quadrupole_coupling_size_MHz": 0.425, "highest_NQR_line_MHz": 0.327}}}, "structure": {"cell": {"a": 5.496, "b": 9.533, "c": 5.481, "beta": 109.61}, "sites": [["Sc", "4g", 0, 0.1662, 0], ["Hf", "2c", 0, 0, 0.5], ["Hf", "4h", 0, 0.3317, 0.5], ["Ta", "2b", 0, 0.5, 0], ["N", "4i", 0.2508, 0, 0.2552], ["N", "8j", 0.2498, 0.3332, 0.2488]], "relaxed_in": "r²SCAN", "starting_structure": "a calculated one from the Alexandria database"}, "ground_state": {"method": "r²SCAN", "program": "dft", "energy_above_hull_meV_per_atom": 59, "magnetic_order": "none"}, "notes_on_the_results": {"notes": ["At Hf1, Hf2, Ta, N1 and N2, a coarser mesh of k-points may change the gradient by up to a quarter, or by 0.04 × 10²¹ V/m² where it is small."]}, "run_times": {"this_property": ["r²SCAN single point with electric field gradients, 2 runs (12 atoms): 16 s (9×9×9 k-mesh) and 19 s (1,470 k-points) on 16 vCPUs (AMD EPYC)."]}}